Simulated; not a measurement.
{"formula": "Cd3O2Cl2", "space_group": "P2_1/c", "property": "Seebeck coefficient against doping and temperature", "of": {"carriers": "electrons"}, "method": {"name": "Boltzmann equation at a constant relaxation time, on r²SCAN's bands with spin–orbit coupling", "program": "The DFT code and BoltzTraP2 26.3.1", "known_error": "In our only tests with gaps over 1 eV in r²SCAN, on three oxides and TiCoSb, whose gaps reach 2.2 eV, it fell short of all 14 measured coefficients, typically by a third."}, "notes": ["BoltzTraP2 interpolated the bands from 281 k-points that symmetry leaves distinct, and misses further points near the edges by about 3 meV.", "Each mass is that of one parabolic band with as many electrons and the same conductivity or Seebeck coefficient.", "The values without an axis are for grains of all orientations side by side. In so low a symmetry the axes are the conductivity's principal ones, which are found anew at each doping and temperature.", "While one sign of carrier conducts, the coefficient depends on how the relaxation time changes with energy, and not on its length. The second set of values has scattering in proportion to the density of states, which in doped crystals missed measurements by more, nearly always falling short, and sometimes had the wrong sign.", "The highest power factor is sought among the dopings of 10¹⁷ to 10²¹ per cm³ that give the coefficient the carriers' own sign, and leave the Fermi level within 0.5 eV of the gap.", "Doping only moves the Fermi level in the static crystal's bands, which is crude at 10²¹ per cm³. Phonon drag and polarons are left out, and whether the crystal can be so doped or so heated isn't calculated.", "The remaining notes are on the crystal's structure and ground state.", "The gap of an oxide of Zn, Cd, In or tetravalent Sn in r²SCAN is often half the real one."], "caution": "Some of these results are doubtful; see the notes after them.", "structure": {"cell": {"a": 6.403, "b": 6.725, "c": 6.69, "beta": 115.81}, "sites": [["Cd", "2a", 0, 0, 0], ["Cd", "4e", 0.4126, 0.1281, 0.7718], ["O", "4e", 0.3324, 0.1132, 0.0636], ["Cl", "4e", 0.1923, 0.6346, 0.9332]], "relaxed_in": "r²SCAN", "starting_structure": "a calculated one from the Materials Project"}, "values": {"net_doping_per_cm3": [1e+18, 1e+19, 1e+20, 1e+21], "seebeck_coefficient_microvolt_per_K": {"300 K": [-314, -136, -36, null], "600 K": [-404, -214, -71, null], "900 K": [-458, -264, -102, null]}, "seebeck_coefficient_with_scattering_by_density_of_states_microvolt_per_K": {"300 K": [-265, -99, -19, null], "600 K": [-353, -167, -40, null], "900 K": [-405, -213, -62, null]}, "seebeck_coefficient_by_axis_microvolt_per_K": {"best conducting": {"300 K": [-314, -136, -36, null], "600 K": [-404, -213, -71, null], "900 K": [-458, -264, -102, null]}, "second": {"300 K": [-314, -136, -36, null], "600 K": [-404, -213, -71, null], "900 K": [-458, -264, -102, null]}, "third": {"300 K": [-314, -136, -36, null], "600 K": [-404, -214, -71, null], "900 K": [-458, -265, -102, null]}}, "conductivity_over_relaxation_time_1e18_per_ohm_m_s": {"300 K": [0.11, 1.1, 9.6, null], "600 K": [0.11, 1.1, 9.5, null], "900 K": [0.1, 1.0, 9.3, null]}, "conductivity_over_relaxation_time_by_axis_1e18_per_ohm_m_s": {"best conducting": {"300 K": [0.12, 1.2, 10, null], "600 K": [0.11, 1.1, 10, null], "900 K": [0.11, 1.1, 9.8, null]}, "second": {"300 K": [0.11, 1.1, 9.5, null], "600 K": [0.11, 1.0, 9.4, null], "900 K": [0.1, 1.0, 9.2, null]}, "third": {"300 K": [0.11, 1.1, 9.3, null], "600 K": [0.1, 1.0, 9.2, null], "900 K": [0.099, 0.98, 9.0, null]}}, "fermi_level_above_the_conduction_band_bottom_eV": {"300 K": [-0.03, 0.06, 0.29, null], "600 K": [-0.11, 0.03, 0.28, null], "900 K": [-0.22, -0.03, 0.27, null]}, "conductivity_mass_in_electron_masses": {"300 K": [0.25, 0.26, 0.29, null], "600 K": [0.26, 0.27, 0.3, null], "900 K": [0.27, 0.28, 0.3, null]}, "seebeck_mass_in_electron_masses": {"300 K": [0.25, 0.25, 0.26, null], "600 K": [0.25, 0.25, 0.26, null], "900 K": [0.25, 0.25, 0.27, null]}, "highest_power_factor_over_relaxation_time_1e10_W_per_m_K2_s": {"300 K": 2.0, "600 K": 5.6, "900 K": 10}, "doping_at_that_power_factor_per_cm3": {"300 K": 1e+19, "600 K": 3e+19, "900 K": 6e+19}, "seebeck_coefficient_at_that_power_factor_microvolt_per_K": {"300 K": -131, "600 K": -136, "900 K": -134}, "gap_of_these_bands_eV": 1.78}, "ground_state": {"method": "r²SCAN", "program": "dft", "energy_above_hull_meV_per_atom": 0, "magnetic_order": "none"}, "notes_on_the_results": {"notes": ["The bands have a gap of 1.78 eV, against a gap of 1.78 eV without spin–orbit coupling.", "Within 0.3 eV of their bottom, the conduction bands have minima at Γ (one valley).", "A null Seebeck coefficient at one doping is where the Fermi level would lie over 0.5 eV beyond the gap, which wasn't calculated."]}, "run_times": {"this_property": ["r²SCAN+SOC single point with band energies, 3 runs (14 atoms, 36 k-points): from 21 s (bands at 52 k-points) to 69 s (bands at 199 k-points) on 16 vCPUs (Intel Xeon), summing to 2.0 min.", "BoltzTraP2, band interpolation and Boltzmann transport (14 atoms, 11 bands, 281 irreducible k-points): 5 s on 4 vCPUs (Intel Xeon).", "BoltzTraP2, band interpolation and search for valleys (14 atoms, 11 bands, 281 irreducible k-points): 3 s on 4 vCPUs (Intel Xeon).", "Together these used 33 vCPU-minutes."]}}